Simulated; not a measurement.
{"material": "amorphous SiO₂/largely crystalline HfO₂ with an oxide layer of Sn, at 10.9×10¹⁴ cations/cm²", "family": "thinner and thicker dipole layers between amorphous silica and largely crystalline hafnia", "design": {"dopant": "Sn", "codopant": null, "share": 50, "cations": 12}, "added_cations_1e14_per_cm2": {"Sn": 10.88}, "method": "Learned potentials made this structure. NEP89 quenched the two films, and PET-MAD relaxed them, and then, with every mass set to 25 u, melted the middle of the stack at 5000 K, held it at 3200 K for 4.5 ps, cooled it to 1400 K in 9 ps and then to 100 K, and relaxed it. r²SCAN at 500 eV (PAW, Γ point, dipole correction) then relaxed it for up to 12 steps, towards 0.12 eV/Å. Atoms tagged 0 stayed where the potentials put them, and those tagged 2 moved as one body. The undoped stacks' and crystalline oxides' values were calculated beforehand in the DFT code, with the same PAW files. A threshold shift is the vacuum step of a blank, which is the same stack with a layer of HfO₂, less this stack's. The blank's layer has as many cations as this one. What HSE06 adds to the blank is taken from a blank with eight. No cell was tested for whether bonds still join the silica to the hafnia.", "check_against_measurements": "At this dose the method failed its check. With La, Al and Y, mean shifts from the blank were 0.37 V off, where predicting no shift gives 0.29, though the three came out in the measured order. From the stack with no layer, which wasn't the check's zero, they were 0.20 V off. The measured values were interpolated or scaled from other doses, and the other elements and quantities are unchecked at this one. No measured shift was compared for Sn.", "limits": "There is no silicon channel, gate metal or fixed charge, and the layer was put at the interface by hand. The potentials have no explicit long-range electrostatics. PET-MAD's energies favour large dipoles more than r²SCAN's do, so it probably exaggerates differences between layers. The slab's free faces can set its gap. The melt's height is fixed by an assumed volume for each oxide, which the added thickness mostly repeats.", "note": "This is one small glass. Its step scatters from glass to glass by 0.6 to 1.2 V, depending on the layer, so only the mean of many is a prediction. A state's shares are as the DFT code divides it among the atoms, and another division would give other shares.", "zero_of_the_shifts": "The blank only adds HfO₂ to HfO₂, which should shift nothing, yet its vacuum step lies 0.41 ± 0.05 V from that of the stack with no layer, for an unknown cause. So the zero of these shifts is unsure by about that much, and those from the blank were mostly more negative than the measured ones.", "threshold_shift_of_all_cells_V": {"mean": 0.073, "standard_error": 0.07, "cells": 122, "mean_from_the_stack_with_no_layer": 0.473}, "r2SCAN": {"vacuum_step_hafnia_less_silica_eV": -1.282, "slab_gap_eV": 2.61, "highest_filled_state_shares": {"O": 0.96, "Si": 0.02, "Hf": 0.01, "Sn": 0.02}, "lowest_empty_state_shares": {"O": 0.59, "Si": 0.03, "Hf": 0.02, "Sn": 0.37}, "threshold_shift_V": -0.563, "largest_force_left_eV_per_angstrom": 0.069, "dopants": {"Sn": {"effective_coordination_number": 5.13, "oxygen_bond_angstrom": 2.03, "share_of_its_oxygens_on_Si": 0.29, "share_of_its_oxygens_on_Hf": 0.54}}, "Si_O_Si_bridges": 42, "oxygens_on_one_Si": 12, "O_O_bonds": 0}, "structure_from_the_learned_potentials": {"cell_angstrom": [10.5, 10.5, 31.0], "elements": "O O Si O O O O Si Si O O Si O O O Si O O Si Si Si O O Si O O O Si O O Si Si O O O O O Si Si O O O Si Si O O Si O O Si O O O O O O O O O Si O Si Si O O O O Si Si O O Si O Hf O Hf O Hf Hf O O Hf Hf O O O O Hf O O O O O O O Hf O Hf O Hf O Hf O O Hf O O Hf O O O Hf O Hf O O O O O Hf O O O Hf O O O O Hf Hf O Hf Hf Hf O O O Hf O O O O O Hf O O O O Sn O O O O O Sn O O Sn O O O Sn Sn Sn O Sn O O Sn O O Sn O O Sn O Sn Sn O O", "tags": "011101000101001110010010000011001100010010101110111010100001101011110111112211121121222211222112111112122111222222221111121112121221121222211222111111111111111111111111111111111111", "positions_angstrom": [[2.293, 9.936, 7.407], [7.852, 0.668, 10.317], [5.216, 9.144, 11.564], [2.394, 5.557, 10.857], [10.026, 10.475, 7.612], [5.313, 0.053, 10.757], [7.614, 9.796, 6.304], [3.198, 8.731, 6.813], [0.568, 2.601, 8.88], [3.457, 4.941, 13.053], [9.346, 1.275, 5.515], [4.526, 4.286, 11.961], [1.461, 1.271, 8.888], [9.196, 4.045, 5.647], [5.446, 3.324, 12.82], [6.213, 6.422, 10.134], [7.237, 9.217, 15.306], [6.15, 9.936, 8.459], [1.002, 10.329, 8.307], [7.439, 6.389, 14.622], [3.392, 6.002, 7.689], [3.493, 7.612, 7.966], [8.509, 0.44, 16.954], [0.441, 7.893, 6.012], [5.853, 1.203, 6.497], [0.282, 7.858, 7.654], [1.754, 5.787, 7.756], [6.083, 5.442, 6.954], [7.662, 6.284, 10.921], [8.169, 2.918, 11.726], [0.398, 6.431, 8.464], [9.341, 2.633, 6.436], [5.317, 5.344, 10.984], [3.687, 3.351, 10.902], [2.081, 8.043, 5.741], [0.166, 2.857, 7.338], [4.703, 9.292, 6.331], [2.887, 4.338, 9.903], [6.062, 10.117, 6.843], [10.09, 9.16, 5.431], [6.1, 7.134, 14.14], [6.029, 2.026, 8.958], [6.034, 8.785, 14.376], [9.2, 10.286, 6.207], [0.728, 9.487, 9.699], [1.458, 3.772, 9.449], [2.288, 9.248, 12.875], [9.614, 5.577, 7.869], [9.926, 0.967, 12.061], [0.651, 1.391, 13.101], [9.772, 2.413, 9.807], [6.267, 6.156, 8.398], [4.105, 6.519, 15.85], [4.55, 5.86, 6.488], [1.863, 0.306, 12.806], [10.116, 6.56, 5.501], [7.469, 5.895, 6.181], [5.995, 3.833, 6.958], [8.076, 2.392, 7.416], [6.363, 0.564, 9.644], [3.726, 8.985, 12.187], [9.087, 5.544, 6.292], [8.939, 1.696, 10.992], [3.85, 4.76, 8.659], [1.289, 8.306, 12.004], [7.312, 3.74, 17.505], [5.617, 7.901, 10.542], [0.33, 8.318, 10.716], [6.465, 2.39, 7.44], [7.678, 6.706, 16.224], [9.351, 8.164, 11.374], [8.888, 6.693, 11.932], [6.708, 7.158, 21.28], [8.247, 0.706, 21.436], [4.759, 0.503, 23.559], [8.251, 1.765, 25.138], [8.193, 2.183, 19.86], [1.332, 6.062, 21.389], [3.087, 3.376, 20.151], [6.497, 2.916, 25.567], [4.795, 4.678, 19.986], [3.994, 0.697, 18.029], [9.997, 4.351, 24.036], [1.174, 2.421, 20.084], [4.758, 5.753, 23.554], [10.004, 0.475, 25.512], [1.248, 0.509, 23.555], [4.753, 7.013, 25.135], [1.334, 5.805, 14.191], [3.045, 1.952, 21.648], [10.007, 8.166, 25.565], [8.254, 8.481, 23.752], [4.756, 8.48, 23.747], [6.368, 9.873, 21.833], [7.443, 4.794, 14.484], [4.752, 1.765, 25.138], [9.91, 1.844, 21.711], [4.732, 6.075, 21.418], [1.4, 10.016, 19.949], [6.486, 3.386, 20.276], [5.571, 1.204, 17.111], [1.249, 1.766, 25.137], [1.36, 7.456, 19.588], [1.248, 3.233, 23.746], [1.25, 7.016, 25.132], [4.888, 2.149, 19.84], [10.136, 9.498, 18.023], [9.893, 3.286, 20.13], [6.508, 0.475, 25.51], [4.751, 3.227, 23.743], [3.001, 5.724, 25.497], [10.004, 9.603, 24.039], [8.247, 5.759, 23.555], [3.0, 4.346, 24.033], [8.249, 3.232, 23.748], [1.243, 5.756, 23.552], [7.955, 4.871, 19.82], [3.007, 4.664, 21.921], [9.091, 7.228, 18.532], [10.135, 8.78, 19.897], [2.928, 7.202, 21.659], [3.001, 8.163, 25.563], [3.071, 2.517, 18.259], [4.766, 0.839, 21.508], [6.593, 8.655, 18.083], [6.502, 5.724, 25.511], [6.517, 4.637, 21.934], [6.501, 8.165, 25.569], [0.989, 5.996, 18.032], [6.507, 9.599, 24.041], [8.259, 0.508, 23.557], [1.235, 0.847, 21.479], [8.295, 5.988, 21.465], [6.5, 4.35, 24.038], [2.996, 3.108, 15.123], [9.999, 2.917, 25.565], [3.001, 0.474, 25.506], [8.253, 7.013, 25.139], [3.0, 2.915, 25.563], [3.478, 9.154, 17.915], [10.084, 9.852, 21.825], [1.254, 8.483, 23.741], [9.998, 5.725, 25.507], [3.004, 9.599, 24.038], [10.111, 5.89, 16.394], [3.076, 9.901, 21.897], [2.204, 0.609, 16.699], [10.098, 4.573, 18.539], [7.267, 3.196, 13.39], [1.791, 4.985, 19.738], [0.444, 6.868, 9.966], [4.624, 9.298, 14.999], [6.206, 9.309, 12.834], [6.538, 1.937, 21.752], [7.319, 1.946, 16.638], [1.036, 2.942, 12.718], [9.966, 5.49, 11.986], [6.356, 8.758, 20.018], [4.631, 10.178, 19.808], [2.033, 8.595, 14.393], [0.237, 1.246, 14.655], [3.006, 8.712, 20.093], [0.063, 0.308, 16.477], [3.331, 8.332, 16.104], [0.032, 2.202, 17.234], [8.242, 8.815, 17.008], [8.236, 9.664, 20.081], [9.949, 7.123, 21.271], [0.338, 7.315, 15.122], [1.599, 7.476, 16.706], [7.471, 1.842, 14.707], [1.308, 4.869, 12.384], [9.854, 8.968, 15.555], [2.097, 4.748, 16.948], [8.466, 5.428, 17.666], [8.654, 6.939, 13.599], [1.847, 2.69, 16.675], [3.093, 5.064, 15.108], [10.018, 4.576, 21.746], [4.665, 7.573, 19.978]]}, "structure_after_r2SCAN": {"cell_angstrom": [10.5, 10.5, 31.0], "elements": "O O Si O O O O Si Si O O Si O O O Si O O Si Si Si O O Si O O O Si O O Si Si O O O O O Si Si O O O Si Si O O Si O O Si O O O O O O O O O Si O Si Si O O O O Si Si O O Si O Hf O Hf O Hf Hf O O Hf Hf O O O O Hf O O O O O O O Hf O Hf O Hf O Hf O O Hf O O Hf O O O Hf O Hf O O O O O Hf O O O Hf O O O O Hf Hf O Hf Hf Hf O O O Hf O O O O O Hf O O O O Sn O O O O O Sn O O Sn O O O Sn Sn Sn O Sn O O Sn O O Sn O O Sn O Sn Sn O O", "tags": "011101000101001110010010000011001100010010101110111010100001101011110111112211121121222211222112111112122111222222221111121112121221121222211222111111111111111111111111111111111111", "positions_angstrom": [[2.293, 9.936, 7.407], [7.827, 0.672, 10.372], [5.239, 9.102, 11.49], [2.463, 5.564, 10.822], [10.026, 10.475, 7.612], [5.27, 0.017, 10.693], [7.614, 9.796, 6.304], [3.198, 8.731, 6.813], [0.568, 2.601, 8.88], [3.698, 4.84, 12.909], [9.346, 1.275, 5.515], [4.637, 4.078, 11.808], [1.461, 1.271, 8.888], [9.196, 4.045, 5.647], [5.504, 2.936, 12.51], [6.243, 6.352, 10.096], [7.431, 9.166, 15.099], [6.15, 9.936, 8.459], [1.002, 10.329, 8.307], [7.331, 6.3, 14.465], [3.392, 6.002, 7.689], [3.493, 7.612, 7.966], [8.789, 0.321, 16.781], [0.441, 7.893, 6.012], [5.853, 1.203, 6.497], [0.282, 7.858, 7.654], [1.754, 5.787, 7.756], [6.083, 5.442, 6.954], [7.718, 6.231, 10.795], [8.292, 2.995, 11.667], [0.398, 6.431, 8.464], [9.341, 2.633, 6.436], [5.444, 5.166, 10.889], [3.659, 3.263, 10.779], [2.081, 8.043, 5.741], [0.166, 2.857, 7.338], [4.703, 9.292, 6.331], [2.873, 4.324, 9.865], [6.062, 10.117, 6.843], [10.09, 9.16, 5.431], [6.072, 7.172, 13.997], [6.029, 2.026, 8.958], [6.148, 8.805, 14.252], [9.2, 10.286, 6.207], [0.718, 9.488, 9.697], [1.403, 3.806, 9.471], [2.338, 9.209, 12.798], [9.614, 5.577, 7.869], [9.951, 0.977, 12.097], [0.742, 1.398, 13.05], [9.775, 2.338, 9.774], [6.267, 6.156, 8.398], [4.279, 6.28, 15.74], [4.55, 5.86, 6.488], [1.894, 0.261, 12.746], [10.116, 6.56, 5.501], [7.469, 5.895, 6.181], [5.995, 3.833, 6.958], [8.076, 2.392, 7.416], [6.359, 0.567, 9.644], [3.756, 8.93, 12.106], [9.087, 5.544, 6.292], [8.962, 1.686, 10.997], [3.85, 4.76, 8.659], [1.282, 8.284, 11.985], [7.422, 3.508, 17.344], [5.624, 7.81, 10.536], [0.322, 8.31, 10.702], [6.465, 2.39, 7.44], [7.662, 6.573, 16.049], [9.348, 8.126, 11.352], [8.892, 6.625, 11.843], [7.035, 6.938, 21.065], [8.617, 0.549, 21.049], [5.106, 0.202, 23.156], [8.598, 1.464, 24.735], [8.606, 2.072, 19.444], [1.597, 5.686, 20.993], [3.448, 3.043, 19.779], [6.844, 2.615, 25.164], [5.065, 4.39, 19.592], [4.331, 0.449, 17.73], [10.344, 4.05, 23.633], [1.702, 1.888, 19.647], [5.105, 5.452, 23.151], [10.351, 0.173, 25.11], [1.595, 0.207, 23.152], [5.1, 6.711, 24.732], [1.525, 5.718, 14.027], [3.455, 1.66, 21.309], [10.354, 7.865, 25.162], [8.601, 8.18, 23.349], [5.103, 8.179, 23.344], [6.712, 9.615, 21.476], [7.063, 4.728, 14.312], [5.099, 1.464, 24.735], [10.349, 1.557, 21.204], [5.091, 5.774, 21.024], [1.711, 9.589, 19.612], [6.826, 3.159, 19.737], [5.806, 0.962, 16.664], [1.596, 1.465, 24.734], [1.61, 7.037, 19.236], [1.595, 2.931, 23.343], [1.597, 6.715, 24.729], [5.234, 1.843, 19.381], [10.398, 9.234, 17.743], [10.498, 2.881, 19.534], [6.855, 0.174, 25.107], [5.098, 2.926, 23.34], [3.347, 5.422, 25.095], [10.351, 9.302, 23.636], [8.594, 5.457, 23.152], [3.346, 4.045, 23.63], [8.595, 2.93, 23.345], [1.59, 5.455, 23.149], [7.824, 4.964, 19.334], [3.305, 4.356, 21.498], [9.065, 7.184, 18.307], [10.413, 8.482, 19.625], [3.246, 6.847, 21.195], [3.348, 7.862, 25.161], [3.464, 2.315, 17.808], [5.153, 0.573, 21.129], [6.755, 8.761, 17.804], [6.849, 5.422, 25.108], [6.874, 4.324, 21.511], [6.848, 7.864, 25.166], [1.156, 5.671, 17.705], [6.854, 9.297, 23.638], [8.606, 0.207, 23.154], [1.648, 0.462, 21.102], [8.591, 5.673, 21.063], [6.847, 4.049, 23.635], [3.31, 2.887, 14.824], [10.346, 2.616, 25.162], [3.348, 0.173, 25.103], [8.6, 6.712, 24.736], [3.347, 2.614, 25.16], [3.685, 8.896, 17.683], [10.432, 9.561, 21.476], [1.6, 8.182, 23.338], [10.345, 5.423, 25.105], [3.351, 9.298, 23.636], [10.168, 5.807, 16.169], [3.407, 9.58, 21.519], [2.411, 0.33, 16.447], [10.116, 4.492, 18.292], [7.252, 3.113, 13.263], [1.871, 4.453, 19.354], [0.479, 6.863, 9.96], [4.764, 9.273, 14.958], [6.256, 9.349, 12.721], [6.898, 1.685, 21.27], [7.545, 1.763, 16.419], [1.133, 2.922, 12.615], [10.005, 5.452, 11.89], [6.722, 8.488, 19.731], [4.92, 9.901, 19.485], [2.184, 8.503, 14.287], [0.524, 1.359, 14.68], [3.348, 8.366, 19.723], [0.312, 0.138, 16.387], [3.51, 8.101, 15.893], [0.404, 2.017, 17.321], [8.44, 8.707, 16.791], [8.574, 9.496, 19.75], [10.243, 6.829, 20.935], [0.503, 7.214, 14.947], [1.782, 7.226, 16.486], [7.928, 1.87, 14.525], [1.326, 4.837, 12.256], [10.031, 8.879, 15.275], [2.17, 4.444, 16.559], [8.504, 5.357, 17.447], [8.576, 6.752, 13.472], [2.122, 2.383, 16.315], [3.323, 4.846, 14.88], [10.318, 4.262, 21.258], [5.06, 7.276, 19.61]]}, "run_times": ["melt and quench of 2 cells with the learned potential PET-MAD, 64 runs (180 atoms): 2,368 to 6,278 s each on 4 vCPUs (AMD EPYC, Intel Xeon).", "r²SCAN relaxation, 126 runs (180 atoms): 95 to 953 s each on 16 vCPUs (AMD EPYC, Intel Xeon).", "HSE06 single point, 4 runs (180 atoms): 495 to 912 s each on 16 vCPUs (AMD EPYC, Intel Xeon)."]}